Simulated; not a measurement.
{"formula": "Ta5Co", "space_group": "C2/m", "property": "Bader charges", "method": {"name": "r²SCAN, with Bader's analysis of the density", "program": "our DFT code", "known_error": "In our tests on over 100 crystals, our DFT code's and VASP's mean charges of an element differed by 0.01 e in the median, and by about 0.3 e at most, in perchlorates, where our DFT code's match a calculation with all the electrons."}, "notes": ["Sites are numbered by element in the order of the structure's list, and are given only where an element's atoms differ by 0.05 e or more.", "A Bader charge is not an oxidation state: in a salt it's usually smaller, and in an alloy it also counts how the atoms share the space.", "Our own script averages the atoms' charges, and gives any maximum of the density on a bond between two like atoms of a non-metal or metalloid to those atoms.", "Electrons between the atoms, as in an electride, count as an atom's unless the density has a maximum there.", "The values leave out spin–orbit coupling.", "The remaining notes are on the crystal's structure and ground state.", "r²SCAN puts the magnetic metals Cr, Fe and Co too low in energy beside many of their compounds, so one that has been made can seem unstable, most of all where that element is among its competing phases.", "r²SCAN can give a metal moments that are too large, or that the real one lacks, and can choose the wrong order."], "caution": "The crystal's structure or ground state is in some doubt; see the notes after the results.", "values": {"mean_charges_e": {"Ta": 0.17, "Co": -0.86}, "charges_of_unlike_sites_e": {"Ta1": -0.04, "Ta2": 0.22, "Ta3": 0.23}, "mean_basin_volumes_Å3": {"Ta": 17.2, "Co": 15.4}}, "structure": {"cell": {"a": 10.292, "b": 3.274, "c": 6.327, "beta": 108.31}, "sites": [["Ta", "2a", 0, 0, 0], ["Ta", "4i", 0.3372, 0, 0.1759], ["Ta", "4i", 0.3408, 0, 0.6636], ["Co", "2c", 0, 0, 0.5]], "relaxed_in": "r²SCAN", "starting_structure": "a calculated one from the Alexandria database"}, "ground_state": {"method": "r²SCAN", "program": "our DFT code", "energy_above_hull_meV_per_atom": 60, "magnetic_order": "antiferromagnetic", "kind_of_order_is_decided_in_this_method": false}, "notes_on_the_results": {"notes": ["The remaining notes are on the crystal's structure and ground state.", "The magnetic order is undecided, since the lowest states are too close to rank with confidence.", "A non-collinear magnetic order, of which none was calculated, is likely to be lower.", "In its magnetic order, a distortion shifts atoms by up to 0.01 Å, which is averaged out in the structure that is given."]}, "run_times": {"this_property": ["Our DFT code, r²SCAN single point with Bader charges (24 atoms, 288 k-points, spin-polarised): 4.9 min on 16 vCPUs (Intel Xeon)."]}}